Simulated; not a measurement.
{"formula": "BaSr(SO3)2", "space_group": "C2/c", "property": "refractive index and optical absorption", "method": {"name": "r²SCAN by independent particles, moved to HSE06's gap, without excitons, local fields, phonons or spin–orbit coupling", "program": "dft", "known_error": "In our tests on 54 crystals with direct gaps over 1.2 eV, it missed the refractive index measured below the gap by 3% on average, while Abbe numbers were about a quarter too high, and absorption near the edge was often only half the measured."}, "notes": ["Coordinates of k are in the reciprocal axes of the conventional cell.", "The remaining notes are on the crystal's structure and ground state.", "The gap in r²SCAN is typically 20 to 30% too narrow, by our tests."], "values": {"refractive_index_at_long_wavelengths": 1.72, "electronic_permittivity": 2.97, "refractive_index_at_589_nm": 1.74, "refractive_index_at_589_nm_by_polarisation": {"at 29° from c": 1.68, "at 47° from a": 1.77, "along b": 1.78}, "birefringence_at_long_wavelengths": 0.095, "birefringence_at_589_nm": 0.099, "abbe_number": 50, "onset_of_direct_absorption_at_1_per_μm_eV": 6.0, "onset_above_band_gap_eV": 0.06, "onset_of_direct_absorption_at_10_per_μm_eV": 6.25, "direct_absorption_at_589_nm_per_μm": 0, "efficiency_of_an_ideal_solar_cell_0.5_μm_thick_by_direct_absorption_percent": 0.0}, "structure": {"cell": {"a": 8.63, "b": 10.676, "c": 7.263, "beta": 108.18}, "sites": [["Ba", "4e", 0, 0.1485, 0.25], ["Sr", "4e", 0, 0.5678, 0.25], ["S", "8f", 0.2079, 0.1349, 0.7883], ["O", "8f", 0.1063, 0.3725, 0.1031], ["O", "8f", 0.186, 0.0361, 0.6285], ["O", "8f", 0.1852, 0.2614, 0.685]], "relaxed_in": "r²SCAN", "starting_structure": "a calculated one from the Alexandria database"}, "ground_state": {"method": "r²SCAN", "program": "dft", "energy_above_hull_meV_per_atom": 121, "magnetic_order": "none"}, "notes_on_the_results": {"notes": ["Every transition is moved up by 1.03 eV, which makes the least direct gap 5.99 eV, as in HSE06. The band gap in HSE06 is 5.94 eV, and without phonons nothing is absorbed between the two.", "The transition across r²SCAN's least direct gap, at the zone-boundary point k = (0, 1, 0), is weak: its Kane energy 2|p|²/m is 0.92 eV, as a mean over polarisations. The first transition at that point whose mean Kane energy is 1 eV or more lies 0.55 eV higher.", "Some polarisation reaches 1 per μm at 5.99 eV, and at 6.24 eV all of them do, a spread of 0.25 eV. The first polarisation lies at 35° from a and the last at 20° from c, 86° apart.", "Up to 13 eV, the mean ε₂, smoothed by 0.1 eV, has peaks of 1.8 at 6.7 eV, 2.1 at 7.9 eV and 2.9 at 11.2 eV.", "The onsets share the error of HSE06's gap. In our tests on crystals other than halides to which it gave 4 to 6 eV, HSE06 missed 14 measured band gaps by 0.4 eV on average, nearly always too narrow, and 28 edges of absorption by as much, either way."]}, "run_times": {"this_property": ["HSE06 single point with band energies (20 atoms, 18 k-points, bands at 6 k-points): 17 s on 16 vCPUs (AMD EPYC).", "r²SCAN single point with independent-particle optics (20 atoms, 60 k-points, 30-point k-mesh for the optics, 154 bands, k·p interpolation between the k-points): 79 s on 4 vCPUs (AMD EPYC).", "r²SCAN single point with independent-particle optics (20 atoms, 60 k-points, 1 k-point for the optics, 61 empty bands): 27 s on 4 vCPUs (AMD EPYC).", "Together these used 12 vCPU-minutes."]}}